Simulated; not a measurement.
{"formula": "InGa2As3", "space_group": "Cc", "property": "point defect", "of": {"defect": "Si on Ga's site", "site": ["Ga", "4a", 0.0003, 0.417, -0.0001]}, "method": {"name": "r²SCAN+rVV10 supercell at one k-point, searched from several starting structures in PBEsol, corrected for its size, and set against HSE06's band edges", "program": "VASP 6.6.1, with our DFT code for the band edges and the permittivity, and pydefect 0.10.1 for the correction", "known_error": "Twenty donors' levels were 0.15 eV from measured ones on average, but the seven deeper than 0.1 eV were 0.4 off and the worst 1.4; formation energies were 0.5 eV off for Schottky and Frenkel pairs, nearly all in halides, and a like calculation of neutral oxygen vacancies was 0.8 eV off."}, "notes": ["Charges from +1 to −1 were calculated, in a supercell of 48 atoms whose images lie 10.8 Å apart. There, at one mean-value k-point, away from Γ, VASP relaxed 14 defect structures with PBEsol, and then, with r²SCAN+rVV10, the best at each charge that the defect held. A relaxation stops, often at its first step in the second functional, once it is predicted to gain under 4 meV more in the first or 8 meV in the second, and that gain is counted. One that runs out of steps may have up to 50 meV left. The size correction (after Kumagai and Oba) uses a static permittivity of 14.3 to 14.4 by axis. Of two sites it is on the one that is lowest at a charge of +1, by 0.03 eV in PBEsol. Its other charges were started only there, and on another site its levels may differ.", "Only the nearest neighbours are listed, so longer bonds may be left out."], "caution": "Some of these results are doubtful; see the notes after them.", "values": {"host_band_gap_eV": 1.01, "stable_charges": [1, 0], "transition_levels": [{"charges": "+1/0", "above_valence_band_eV": 1.0, "below_conduction_band_eV": 0.0, "kind": "shallow donor"}], "formation_energy_with_fermi_level_at_valence_band_top_eV": {"+1": -0.33, "0": 0.67}, "formation_energy_with_fermi_level_in_mid_gap_eV": 0.17, "growth_for_these_energies": {"favours_the_defect": "most", "chemical_potentials_from_elements_at_0_K_eV": {"Si": 0.0, "Ga": -0.66}, "in_equilibrium_with": ["the phases into which the crystal would decompose, in its place", "solid GaAs from the Materials Project", "solid SiAs (structure by analogy)"]}}, "structure": {"cell": {"a": 7.085, "b": 12.295, "c": 7.073, "beta": 109.27}, "sites": [["In", "4a", 0, 0.086, 0], ["Ga", "4a", 0.0003, 0.417, -0.0001], ["Ga", "4a", 0.4992, 0.246, -0.0006], ["As", "4a", 0.364, 0.4071, 0.1102], ["As", "4a", 0.3675, 0.2399, 0.6302], ["As", "4a", 0.3918, 0.0817, 0.1321]], "relaxed_in": "r²SCAN+rVV10", "starting_structure": "a calculated one from the Alexandria database"}, "ground_state": {"method": "r²SCAN+rVV10", "program": "our DFT code", "energy_above_hull_meV_per_atom": 11, "magnetic_order": "none"}, "notes_on_the_results": {"notes": ["Aligned by the mean electrostatic potential, HSE06's valence-band top lies 0.15 eV below r²SCAN+rVV10's, and its conduction-band bottom 0.23 eV above r²SCAN+rVV10's, whose gap is 0.63 eV with the supercell's settings. Unless it is said below, a deep level stays put while those edges move, so its depth changes by that edge's shift.", "The level (+1/0) is shallow: no deeper state of its electron was found by a search that began in PBEsol, and a hydrogen-like model with a calculated band mass of 0.063 free-electron masses binds it by under 0.01 eV.", "At a charge of +1, it has 4 As at 2.37 to 2.40 Å, where Ga had 4 As at 2.45 Å.", "These energies put the crystal 11 meV per atom above its competing phases of other formulas, which is within the functional's error, so it is taken as level with them, which narrows the chemical potentials' range or fixes them.", "With the Fermi level at the valence-band top, the formation energy is 3.01 eV at a charge of −1. By these runs that charge is never stable, and in a larger cell the defect may not keep it.", "With the Fermi level less than 0.33 eV above the valence-band top its energy is below zero, so it would form until it had pushed the Fermi level back.", "The remaining notes are on the crystal's structure and ground state.", "At its size, the gap in r²SCAN+rVV10 is typically 20 to 40% too narrow, by our tests, and can be under half the real one."]}, "run_times": {"this_property": ["Our DFT code, r²SCAN single point, 2 runs (12 atoms): 11 s (36 k-points) and 29 s (135 k-points) on 4 vCPUs (AMD EPYC).", "Our DFT code, r²SCAN single point with band energies (12 atoms, 100 k-points, bands at 150 k-points): 32 s on 16 vCPUs (AMD EPYC).", "Our DFT code, r²SCAN single point with band energies, 2 runs (12 atoms): 19 s (4×4×4 k-mesh, bands at 4 k-points) and 25 s (100 k-points, bands at 5 k-points) on 4 vCPUs (AMD EPYC).", "Our DFT code, HSE06 single point with band energies (12 atoms, 4×4×4 k-mesh, bands at 2 k-points): 3.1 min on 16 vCPUs (AMD EPYC).", "Our DFT code, r²SCAN DFPT Γ-point phonons, permittivity and Born charges with their ground state (12 atoms, 135 k-points, further k-points of its own for the field's response): 3.8 min on 16 vCPUs (AMD EPYC).", "pydefect, finite-size charge corrections, 13 runs: 2 to 3 s each on 4 vCPUs, summing to 29 s.", "Its runs, timed or not, include those on the perfect crystal, and any on an element, but not those behind its hull of competing phases."]}}